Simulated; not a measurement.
{"formula": "Sm(IO3)3", "space_group": "P2_1/c", "property": "point defect", "of": {"defect": "Er on Sm's site"}, "method": {"name": "HSE06 supercell at one k-point, with the atoms held where r²SCAN left them after a search in PBEsol, and corrected for its size, with the 4f electrons of Er held in the core, as many as Er³⁺ has", "program": "VASP 6.6.1, with our DFT code for the band gap and the permittivities, and pydefect 0.10.1 for the correction", "known_error": "This sort of defect wasn't checked systematically, but donors' levels deeper than 0.1 eV were 0.3 eV from measured ones on average, and anion vacancies' 0.5 eV; any level at which the 4f shell of Er gains or loses an electron is missing, and so is any charge that needs one."}, "notes": ["Charges from +2 to −2 were calculated, in a supercell of 104 atoms whose images lie 11.2 Å apart. There, at one mean-value k-point, away from Γ, VASP relaxed 19 defect structures with PBEsol, and then, with r²SCAN, the best at each charge that the defect held. A relaxation stops, often at its first step in the second functional, once it is predicted to gain under 4 meV more in the first or 8 meV in the second, and that gain is counted. One that runs out of steps may have up to 50 meV left. The size correction (after Kumagai and Oba) uses a static permittivity of 7.9 to 9.7 by axis.", "An electron that might trap itself beside it wasn't sought.", "The remaining notes are on the crystal's structure and ground state.", "Sm is calculated as trivalent, with its 4f electrons held in the core, so their moment and levels are left out. Its PAW file is pslibrary's, regenerated with an added f projector that was set by agreement with VASP.", "Sm's empty 4f level may really lie below the conduction band, and narrow the gap.", "The gap in r²SCAN is usually too narrow, unless a real 4f level lies inside it.", "The ground state's values with spin–orbit coupling are our DFT code's without it, plus the changes that VASP finds in r²SCAN, since our DFT code can't add it with our PAW files that hold 4f electrons in the core."], "caution": "Some of these results are doubtful; see the notes after them.", "structure": {"cell": {"a": 7.205, "b": 8.596, "c": 13.499, "beta": 99.6}, "sites": [["Sm", "4e", 0.1736, 0.2433, 0.1444], ["I", "4e", 0.1692, 0.7061, 0.112], ["I", "4e", 0.2681, 0.0223, 0.8904], ["I", "4e", 0.3282, 0.544, 0.8578], ["O", "4e", 0.0224, 0.5232, 0.3873], ["O", "4e", 0.0283, 0.1691, 0.4864], ["O", "4e", 0.1478, 0.6919, 0.825], ["O", "4e", 0.1586, 0.5274, 0.1824], ["O", "4e", 0.233, 0.2086, 0.8256], ["O", "4e", 0.3207, 0.0792, 0.0205], ["O", "4e", 0.338, 0.0285, 0.2327], ["O", "4e", 0.3627, 0.6641, 0.0466], ["O", "4e", 0.4745, 0.1727, 0.6354]], "relaxed_in": "r²SCAN", "starting_structure": "a calculated one from the Materials Project"}, "values": {"stable_charges": null, "transition_levels": null}, "ground_state": {"method": "r²SCAN", "program": "our DFT code", "energy_above_hull_meV_per_atom": 6, "magnetic_order_without_4f_moments": "none"}, "notes_on_the_results": {"notes": ["VASP then ran HSE06 on five of the defect's structures and on the perfect cell, with the atoms held. Those are the states that were stable in r²SCAN or might become so, and the hybrid hasn't tested any other charge. The valence-band top is the perfect cell's highest level, moved by r²SCAN's step from its k-point to the true top, and the gap of 5.0 eV is HSE06's by our DFT code. These values leave out spin–orbit coupling, which narrows the ground state's gap by 0.04 eV. The 4f electrons of Sm are held in the core, so any band edge, level or trapping that they would bring is left out.", "Its levels in HSE06 aren't settled, since the study in r²SCAN, with self-interaction taken out, traps a hole on it, and the hybrid binds it less than that study does, and by under 0.6 eV if at all, on a structure from that study.", "Counting from the valence-band top, the study from r²SCAN's energies, in the same gap, has (+1/0) at 0.88 eV; (0/−2) at 3.68 eV. That study's energy at a charge of +1 isn't plain r²SCAN's, whose self-interaction tends to spread a carrier. The trapped hole's energy is taken from its orbital, as calculated in the same structure without that carrier. Not all of that study's levels are settled.", "These further numbers aren't settled. By HSE06's own states, at +2, +1, 0, −1 and −2, (+2/+1) lies 0.22 eV above the valence-band top, (+1/0) lies 0.32 eV above the valence-band top and (0/−2) lies 1.25 eV below the conduction-band bottom.", "The remaining notes are on the crystal's structure and ground state.", "The crystal lies 6 meV per atom above another structure of this formula, one built by analogy with a form of PrI₃O₉, in space group P2_1/c too but with its atoms arranged differently."]}, "run_times": {"this_property": ["Our DFT code, r²SCAN single point (52 atoms, 18 k-points): 10 s on 16 vCPUs (AMD EPYC).", "Our DFT code, HSE06 single point with band energies (52 atoms, 8 k-points, bands at 1 k-point): 6.9 min on 32 vCPUs (Intel Xeon).", "Our DFT code, r²SCAN single point with band energies (52 atoms, 24 k-points, bands at 4 k-points): 12 s on 16 vCPUs (AMD EPYC).", "Our DFT code, r²SCAN DFPT Γ-point phonons, permittivity and Born charges with their ground state (52 atoms, 18 k-points): 83 min on 16 vCPUs (AMD EPYC).", "pydefect, finite-size charge corrections, 29 runs: 1 to 5 s each on 4 vCPUs, summing to 62 s.", "Its runs, timed or not, include those on the perfect crystal, and the semilocal search for the defect's structures."]}}